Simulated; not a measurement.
{"material": "amorphous SiO₂/largely crystalline HfO₂ with an oxide layer of 75% Al and 25% Ce", "family": "dipole layers between amorphous silica and largely crystalline hafnia", "design": {"dopant": "Al", "codopant": "Ce", "share": 25}, "added_cations_1e14_per_cm2": {"Al": 5.44, "Ce": 1.81}, "method": "Learned potentials made this structure. NEP89 quenched the two films, and PET-MAD relaxed them, and then, with every mass set to 25 u, melted the middle of the stack at 5000 K, held it at 3200 K for 4.5 ps, cooled it to 1400 K in 9 ps and then to 100 K, and relaxed it. r²SCAN at 500 eV (PAW, Γ point, dipole correction) then relaxed it for up to 12 steps, towards 0.12 eV/Å. Atoms tagged 0 stayed where the potentials put them, and those tagged 2 moved as one body. The undoped stacks' and crystalline oxides' values were calculated beforehand in the DFT code, with the same PAW files. A threshold shift is the vacuum step of a blank, which is the same stack with a layer of HfO₂, less this stack's.", "check_against_measurements": "This method missed its check: for six elements, differences between mean shifts were 0.32 V off, where 0.25 was allowed and predicting no change gives 0.44. That supports a large change's direction, and not its size. The other quantities are unchecked. Measured with Al alone, in other stacks: +40 mV for each 10¹⁴/cm² (Suarez-Segovia et al., IEEE Electron Device Letters), and +0.12 V for 0.56 nm of its oxide (Zheng et al., IEEE Transactions on Electron Devices, 2022). No measured shift was compared for Ce.", "limits": "There is no silicon channel, gate metal or fixed charge, and the layer was put at the interface by hand. The potentials have no explicit long-range electrostatics. PET-MAD's energies favour large dipoles more than r²SCAN's do, so it probably exaggerates differences between layers. The slab's free faces can set its gap. The melt's height is fixed by an assumed volume for each oxide, which the added thickness mostly repeats.", "note": "This is one small glass. Its step scatters from glass to glass by 0.6 to 1.2 V, depending on the layer, so only the mean of many is a prediction. A state's shares are as the DFT code divides it among the atoms, and another division would give other shares.", "zero_of_the_shifts": "The blank only adds HfO₂ to HfO₂, which should shift nothing, yet its vacuum step lies 0.26 ± 0.05 V from that of the stack with no layer, for an unknown cause. So the zero of these shifts is unsure by about that much, and those from the blank were mostly more negative than the measured ones. This layer's mean shift is negative from the blank and positive from the stack with no layer, so the calculation doesn't show which way it moves a threshold.", "threshold_shift_of_all_cells_V": {"mean": -0.021, "standard_error": 0.073, "cells": 122, "mean_from_the_stack_with_no_layer": 0.248}, "r2SCAN": {"vacuum_step_hafnia_less_silica_eV": -1.512, "slab_gap_eV": 1.048, "highest_filled_state_shares": {"O": 0.95, "Si": 0.0, "Hf": 0.05, "Ce": 0.0, "Al": 0.0}, "lowest_empty_state_shares": {"O": 0.03, "Si": 0.0, "Hf": 0.0, "Ce": 0.97, "Al": 0.0}, "threshold_shift_V": 0.536, "largest_force_left_eV_per_angstrom": 2.149, "dopants": {"Al": {"effective_coordination_number": 4.11, "oxygen_bond_angstrom": 1.77, "share_of_its_oxygens_on_Si": 0.33, "share_of_its_oxygens_on_Hf": 0.62}, "Ce": {"effective_coordination_number": 3.24, "oxygen_bond_angstrom": 2.136, "share_of_its_oxygens_on_Si": 0.0, "share_of_its_oxygens_on_Hf": 0.75}}, "Si_O_Si_bridges": 44, "oxygens_on_one_Si": 8, "O_O_bonds": 0}, "structure_from_the_learned_potentials": {"cell_angstrom": [10.5, 10.5, 29.0], "elements": "O O O O O O Si O Si Si Si O O O O O Si Si Si O O O O O O Si Si Si O O O Si O O O O Si O O O O Si O O O O Si Si O O Si Si O O Si O O O O O Si Si Si Si O O O Si O O O Si O O Hf O O Hf O Hf O O O Hf O Hf O O O O Hf O Hf Hf Hf Hf O O O O O O Hf O O O Hf O Hf O O O O Hf O O Hf Hf O O O Hf O O Hf O Hf O O O Hf Hf O O O Hf Hf O O O O Hf O O O O O O Ce O O Al O Al Al O O O Ce O O Al Al O Al", "tags": "101110011011010001010010011000100001011110010000100011110011111001010101211122122221221112212111211211222111121122221212211221122111221221112221111111111111111111111", "positions_angstrom": [[7.803, 2.22, 10.285], [5.072, 6.774, 6.554], [6.075, 7.026, 12.601], [7.44, 5.072, 11.372], [1.351, 7.078, 12.805], [7.881, 7.636, 6.217], [1.552, 8.604, 6.559], [8.121, 7.369, 10.254], [4.956, 5.381, 9.443], [4.148, 9.952, 6.392], [8.2, 1.802, 11.848], [4.712, 6.695, 10.359], [2.979, 3.093, 6.461], [3.347, 2.711, 12.277], [3.766, 5.393, 8.284], [9.77, 1.144, 8.649], [4.413, 2.364, 6.693], [5.768, 0.852, 13.682], [8.202, 1.289, 9.052], [4.568, 4.082, 10.345], [1.189, 4.68, 8.043], [5.832, 3.13, 6.385], [1.666, 0.792, 12.227], [2.469, 7.542, 7.424], [9.342, 5.638, 5.496], [1.255, 5.802, 11.772], [3.283, 1.105, 11.939], [9.357, 4.074, 5.942], [6.7, 7.83, 8.408], [0.802, 9.751, 7.423], [1.078, 6.238, 10.196], [0.252, 5.694, 8.904], [4.373, 0.968, 5.844], [9.897, 6.681, 7.904], [2.63, 5.498, 5.961], [6.557, 5.337, 9.038], [3.447, 0.871, 8.846], [8.76, 2.913, 12.809], [0.677, 9.98, 10.102], [2.249, 3.813, 15.794], [2.73, 5.143, 11.93], [7.42, 2.819, 6.665], [1.883, 1.278, 8.663], [3.834, 8.327, 12.255], [0.444, 3.66, 5.855], [4.423, 2.023, 8.281], [1.805, 4.212, 6.586], [0.62, 0.262, 8.662], [6.856, 1.181, 12.503], [3.784, 10.035, 7.984], [9.432, 7.019, 6.364], [6.34, 7.835, 6.831], [4.327, 0.456, 12.973], [9.36, 5.079, 9.619], [7.227, 8.662, 9.711], [5.256, 4.545, 12.814], [8.34, 2.939, 5.256], [7.462, 1.465, 7.598], [6.012, 8.918, 10.765], [3.688, 0.705, 10.436], [4.002, 4.15, 11.858], [7.906, 5.734, 9.97], [5.128, 7.777, 11.509], [3.541, 6.37, 7.009], [8.438, 3.956, 7.341], [7.834, 10.145, 9.414], [2.795, 9.296, 5.687], [6.6, 5.5, 12.709], [5.598, 9.187, 6.267], [9.51, 0.875, 11.576], [0.24, 7.899, 5.82], [0.317, 10.436, 11.622], [7.84, 3.089, 21.725], [4.502, 0.342, 17.002], [3.31, 6.679, 19.338], [5.113, 6.497, 18.249], [7.84, 10.09, 21.726], [4.002, 1.335, 22.222], [7.9, 5.138, 16.414], [1.336, 6.584, 23.318], [7.884, 1.337, 23.683], [10.368, 6.586, 21.924], [10.368, 3.086, 21.926], [4.08, 2.734, 16.056], [2.631, 4.835, 23.694], [1.337, 3.084, 23.318], [6.461, 7.172, 15.83], [4.179, 1.408, 20.13], [8.768, 1.618, 20.017], [7.884, 4.837, 23.681], [6.591, 3.084, 23.312], [5.182, 4.515, 16.378], [9.254, 4.836, 22.21], [10.189, 2.854, 19.249], [4.479, 6.414, 16.104], [2.822, 2.998, 19.586], [0.19, 1.335, 23.738], [1.235, 1.75, 19.703], [4.074, 8.487, 19.902], [5.444, 1.334, 23.744], [2.651, 1.277, 15.289], [10.021, 4.003, 14.826], [1.337, 10.084, 23.318], [0.19, 4.836, 23.74], [2.59, 6.588, 21.736], [3.702, 4.834, 20.087], [9.888, 6.532, 19.221], [6.669, 3.503, 18.957], [8.527, 7.26, 16.4], [10.366, 10.084, 21.927], [2.342, 9.718, 18.002], [1.393, 4.05, 18.585], [5.115, 10.085, 21.931], [6.591, 6.584, 23.311], [2.631, 1.338, 23.695], [5.444, 8.334, 23.743], [2.906, 9.934, 16.11], [9.254, 1.335, 22.211], [8.029, 6.562, 18.431], [2.589, 3.089, 21.735], [7.841, 6.589, 21.725], [6.568, 5.178, 17.923], [4.373, 8.551, 15.954], [2.632, 8.337, 23.692], [4.003, 8.334, 22.221], [9.58, 4.686, 20.018], [4.446, 10.313, 18.953], [5.444, 4.835, 23.743], [7.883, 8.336, 23.68], [9.625, 8.345, 20.11], [0.482, 9.243, 18.873], [6.797, 1.967, 20.072], [0.19, 8.334, 23.74], [5.115, 3.085, 21.931], [10.074, 0.292, 17.988], [6.591, 10.084, 23.312], [9.254, 8.335, 22.21], [10.053, 8.111, 17.582], [5.495, 2.032, 14.758], [3.832, 2.719, 17.947], [5.115, 6.584, 21.929], [4.002, 4.834, 22.222], [2.589, 10.091, 21.736], [2.8, 6.199, 17.32], [9.37, 2.843, 17.382], [6.356, 0.373, 19.004], [1.946, 8.752, 14.619], [10.2, 0.991, 15.083], [0.977, 2.38, 14.335], [9.636, 7.543, 14.827], [0.083, 4.882, 12.336], [9.381, 4.297, 16.409], [7.677, 9.214, 16.588], [9.175, 4.499, 13.308], [6.117, 8.92, 15.72], [6.321, 10.065, 14.463], [1.36, 7.275, 19.282], [10.423, 5.54, 17.128], [8.698, 0.649, 16.604], [10.441, 9.299, 12.63], [3.582, 6.34, 14.418], [1.617, 4.933, 17.061], [2.916, 7.637, 13.533], [7.741, 5.351, 13.806], [0.374, 8.213, 13.86]]}, "structure_after_r2SCAN": {"cell_angstrom": [10.5, 10.5, 29.0], "elements": "O O O O O O Si O Si Si Si O O O O O Si Si Si O O O O O O Si Si Si O O O Si O O O O Si O O O O Si O O O O Si Si O O Si Si O O Si O O O O O Si Si Si Si O O O Si O O O Si O O Hf O O Hf O Hf O O O Hf O Hf O O O O Hf O Hf Hf Hf Hf O O O O O O Hf O O O Hf O Hf O O O O Hf O O Hf Hf O O O Hf O O Hf O Hf O O O Hf Hf O O O Hf Hf O O O O Hf O O O O O O Ce O O Al O Al Al O O O Ce O O Al Al O Al", "tags": "101110011011010001010010011000100001011110010000100011110011111001010101211122122221221112212111211211222111121122221212211221122111221221112221111111111111111111111", "positions_angstrom": [[7.916, 2.235, 10.304], [5.072, 6.774, 6.554], [6.15, 6.909, 12.634], [7.463, 4.999, 11.323], [1.56, 7.049, 12.822], [7.881, 7.636, 6.217], [1.552, 8.604, 6.559], [8.137, 7.338, 10.236], [4.974, 5.36, 9.432], [4.148, 9.952, 6.392], [8.337, 1.777, 11.839], [4.755, 6.637, 10.404], [2.979, 3.093, 6.461], [3.392, 2.643, 12.248], [3.766, 5.393, 8.284], [9.77, 1.144, 8.649], [4.413, 2.364, 6.693], [5.881, 0.748, 13.598], [8.202, 1.289, 9.052], [4.613, 4.02, 10.29], [1.189, 4.68, 8.043], [5.832, 3.13, 6.385], [1.723, 0.701, 12.258], [2.469, 7.542, 7.424], [9.342, 5.638, 5.496], [1.325, 5.828, 11.746], [3.334, 1.047, 11.928], [9.357, 4.074, 5.942], [6.7, 7.83, 8.408], [0.802, 9.751, 7.423], [1.092, 6.272, 10.174], [0.252, 5.694, 8.904], [4.373, 0.968, 5.844], [9.897, 6.681, 7.904], [2.63, 5.498, 5.961], [6.57, 5.328, 9.002], [3.447, 0.871, 8.846], [9.032, 2.842, 12.775], [0.717, 9.944, 10.084], [2.32, 3.61, 15.767], [2.74, 5.044, 11.823], [7.42, 2.819, 6.665], [1.883, 1.278, 8.663], [3.93, 8.215, 12.388], [0.444, 3.66, 5.855], [4.423, 2.023, 8.281], [1.805, 4.212, 6.586], [0.62, 0.262, 8.662], [6.965, 1.241, 12.491], [3.784, 10.035, 7.984], [9.432, 7.019, 6.364], [6.34, 7.835, 6.831], [4.43, 0.399, 12.903], [9.376, 5.052, 9.596], [7.234, 8.641, 9.724], [5.283, 4.441, 12.766], [8.34, 2.939, 5.256], [7.462, 1.465, 7.598], [6.046, 8.854, 10.816], [3.694, 0.651, 10.42], [4.022, 4.078, 11.794], [7.922, 5.708, 9.941], [5.19, 7.697, 11.573], [3.541, 6.37, 7.009], [8.438, 3.956, 7.341], [7.814, 10.144, 9.427], [2.795, 9.296, 5.687], [6.648, 5.373, 12.674], [5.598, 9.187, 6.267], [9.564, 0.749, 11.584], [0.24, 7.899, 5.82], [0.383, 10.34, 11.621], [8.296, 2.892, 21.584], [5.205, -0.642, 16.863], [3.627, 6.458, 19.28], [5.333, 6.438, 18.152], [8.296, 9.893, 21.585], [4.458, 1.138, 22.082], [8.117, 5.05, 16.353], [1.792, 6.387, 23.177], [8.34, 1.14, 23.542], [10.824, 6.389, 21.783], [10.823, 2.889, 21.785], [4.204, 2.742, 15.863], [3.087, 4.638, 23.553], [1.793, 2.887, 23.177], [6.597, 7.191, 15.957], [4.745, 1.244, 19.993], [9.068, 1.5, 19.759], [8.34, 4.64, 23.54], [7.047, 2.887, 23.172], [5.338, 4.399, 16.367], [9.71, 4.638, 22.069], [10.634, 2.72, 19.19], [4.652, 6.318, 15.977], [3.272, 2.75, 19.39], [0.646, 1.138, 23.598], [1.692, 1.615, 19.653], [4.489, 8.295, 19.837], [5.9, 1.137, 23.603], [2.842, 1.055, 15.287], [10.175, 3.915, 14.804], [1.793, 9.887, 23.178], [0.646, 4.639, 23.599], [3.046, 6.391, 21.596], [4.15, 4.59, 19.914], [10.13, 6.368, 19.123], [6.939, 3.407, 18.843], [8.682, 7.236, 16.329], [10.822, 9.887, 21.786], [2.806, 9.544, 17.935], [1.832, 3.878, 18.495], [5.571, 9.888, 21.79], [7.046, 6.386, 23.171], [3.087, 1.141, 23.554], [5.899, 8.136, 23.602], [3.168, 9.72, 15.964], [9.71, 1.138, 22.07], [8.274, 6.461, 18.376], [3.045, 2.892, 21.594], [8.297, 6.392, 21.584], [6.782, 5.115, 17.827], [4.404, 8.301, 15.173], [3.088, 8.14, 23.551], [4.459, 8.137, 22.08], [9.957, 4.521, 19.928], [4.889, 10.029, 18.866], [5.9, 4.637, 23.602], [8.339, 8.139, 23.539], [9.992, 8.216, 19.99], [0.911, 8.986, 18.766], [7.074, 1.919, 19.994], [0.645, 8.136, 23.599], [5.571, 2.888, 21.79], [10.615, 0.196, 18.035], [7.047, 9.886, 23.172], [9.71, 8.137, 22.069], [10.318, 8.029, 17.476], [5.553, 1.897, 14.711], [4.119, 2.076, 17.679], [5.571, 6.387, 21.788], [4.458, 4.637, 22.081], [3.045, 9.894, 21.595], [3.049, 6.063, 17.252], [9.73, 2.757, 17.376], [6.818, 0.304, 18.809], [1.953, 8.624, 14.727], [10.183, 0.842, 15.356], [0.901, 2.055, 14.501], [9.77, 7.269, 14.736], [0.061, 5.044, 12.304], [9.596, 4.201, 16.401], [7.934, 9.195, 16.433], [9.289, 4.465, 13.314], [6.169, 8.98, 15.724], [6.43, 9.967, 14.341], [1.675, 7.067, 19.19], [10.672, 5.391, 17.172], [8.806, 0.474, 17.256], [10.531, 9.21, 12.646], [3.534, 5.962, 14.454], [1.852, 4.82, 16.989], [3.117, 7.516, 13.744], [7.755, 5.151, 13.79], [0.476, 8.076, 13.821]]}, "run_times": ["melt and quench of 2 cells with the learned potential PET-MAD, 64 runs (165 atoms): 2,062 to 5,563 s each on 4 vCPUs (AMD EPYC, Intel Xeon).", "r²SCAN relaxation, 128 runs (165 atoms): 349 to 7,947 s each on 16 vCPUs (AMD EPYC, Intel Xeon).", "HSE06 single point, 4 runs (165 atoms): 695 to 924 s each on 16 vCPUs (AMD EPYC)."]}